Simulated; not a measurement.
{"formula": "Rh", "space_group": "Fm-3m", "property": "relaxed structure and ground state", "method": {"name": "r²SCAN+D3", "program": "dft", "in_general": "The crystal is relaxed with density functional theory in a plane-wave PAW code, using r²SCAN+D3, with spin. That is r²SCAN, a meta-GGA functional, with the D3(BJ) correction for dispersion forces. DFT starts from a learned potential's guess (PET-MAD or PET-OMat) where that lies near the starting structure, and from the starting structure too where the guess goes far. A few collinear magnetic orders are tried wherever a moment survives, and the relaxation keeps the starting symmetry unless such an order lowers it. All this is at 0 K, for perfectly ordered crystals, without zero-point energy, spin–orbit coupling or a Hubbard U. D3 adds an attraction between pairs of atoms, whose strength goes by their elements and their numbers of neighbours. It is used with Becke–Johnson damping and without its three-body term. D4 has one, but its pair terms differ too, since they depend on charges and have other fitted numbers. In the binding between layers, chains or molecules, that difference outweighed the triples in about half of 38 crystals that we compared. For some elements the pairs' strength can change abruptly with the number of neighbours, which put steps of up to 75 meV per atom in the energies of their measured crystals as we scaled the cells. Such steps turned up with Cr, Mn, Fe, Co, Ni, Ge, Mo, Tc, Ru, Pd, In, Sn, W, Re, Tl and Pb, though seldom with some of them."}, "structure": {"cell": {"a": 3.784}, "sites": [["Rh", "4a", 0, 0, 0]], "relaxed_in": "r²SCAN+D3", "starting_structure": "a measured one from the Crystallography Open Database", "before_relaxation": {"space_group": "Fm-3m", "cell": {"a": 3.803}, "sites": [["Rh", "4a", 0, 0, 0]]}}, "values": {"volume_Å3_per_atom": 13.54, "density_g_per_cm3": 12.62, "formation_energy_eV_per_atom": 0.0, "band_gap_eV": 0.0, "magnetic_order": "none"}, "measured": ["Measured at an unlisted temperature: a = 3.803 Å (Wyckoff, Crystal Structures, volume 1, 1963; COD 9008482). The relaxed volume is 1.5% smaller."], "notes_on_the_results": {"notes": ["Relaxed Rh: space group Fm-3m, 1 atom in the primitive cell, 13.54 Å³ per atom, 12.62 g/cm³", "Neighbours: Rh has 12 Rh at 2.68 Å [cuboctahedron].", "Formation energy: 0.000 eV per atom, from fcc Rh (space group Fm-3m).", "Magnetism: no moments. No lower state came from starting with parallel or opposed spins.", "Band gap (r²SCAN+D3): none, so it is a metal. The density of states at the Fermi level, averaged over about 0.1 eV, is 1.22 per eV per atom."]}, "run_times": {"this_calculation": ["r²SCAN+D3 single point, 5 runs: from 1 s (1 atom, 16×16×16 k-mesh, light settings) to 12 s (2 atoms, 2,048 k-points, spin-polarised, light settings) on 4 vCPUs, summing to 26 s.", "r²SCAN+D3 relaxation, 2 runs (1 atom): 4 s (19×19×19 k-mesh, 5 steps) and 6 s (25×25×25 k-mesh, 2 steps) on 4 vCPUs.", "r²SCAN+D3 single point with band energies (1 atom, 15×15×15 k-mesh, bands at 413 k-points): 2 s on 4 vCPUs (Intel Xeon).", "s-dftd3, D3 dispersion energies at several volumes (1 atom): 1 s on 4 vCPUs (Intel Xeon).", "Together these used 2.6 vCPU-minutes."]}}